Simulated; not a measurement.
{"material": "Ti₂AlN on In₂AsP(001)", "family": "semiconductors under one contact", "design": {"semiconductor": "In2AsP", "face": "(001)", "contact": "Ti2AlN"}, "name": "Ti₂AlN on In₂AsP(001)", "semiconductor": "In2AsP", "semiconductor_face": "(001)", "contact": "Ti2AlN", "contact_structure": "MAX phase", "contact_space_group": "P6_3/mmc", "spin": "none, so any magnetic order is left out", "terminating_element": null, "segregated_element": null, "method": "Periodic cells of alternating semiconductor and contact, each with two interfaces and its own orientation of the contact, which takes the strain. The learned potential PET-MAD chose each cell's endings and arrangement. Our DFT code then relaxed all but the semiconductor's middle in r²SCAN (PAW, 480 eV). A barrier joins r²SCAN's Fermi level to the bulk's HSE06 band edges through the electrostatic potential in that middle, with spin–orbit coupling in the valence edge. It and the interface energy are means of the cell's two interfaces. The interface energy is against the bulk semiconductor and the strained contact, whose strain energy is the learned potential's, at the chemical potentials given, which are in the middle of any range that is left free, and against the pure element for any added atoms. That with no reservoir has each cell at the potentials that favour it least, of those that the two crystals allow with the difference between the two mixed elements held as given. A relaxation has settled once its forces are under 0.12 eV/Å and the next step promises under 0.03 eV, or once they are under 0.35 eV/Å and two steps have gained under 0.03 eV.", "check_against_measurements": {"summary": "The calculated electron barriers were compared with 84 published values, for cleanly laid metals and a few silicides on 16 semiconductors, and their difference between two semiconductors under one contact was 0.42 eV off (root mean square), or 0.38 eV without two partly finished cases. Diamond, SiC, GaN and ZnO were then set aside, as their barriers had been 0.6 to 1.2 eV off in separate checks of changing the contact, and on the other eleven it was 0.30 eV off, against 0.58 eV for predicting none, with barriers that were 0.16 eV too low on average, and nearly 0.4 eV on ZnS, ZnTe and CdTe. The difference between two contacts on one III–V crystal was worse than predicting none, and so was that between two nitrides or other such compounds on Si or Ge. On Ge, counting a later comparison, six of the seven contacts that were calculated under 0.35 eV measure 0.49 to 0.60. The ordered alloys, InAs, GaSb, AlSb, AlP, BP, BAs, BeTe, CdSe, the polar faces of CdS, compound contacts on any of these but Si and Ge, hole barriers, interface energies and the effect of changing the face are unchecked.", "properties": {"electron barrier": {"bar": "missed, with an error in a change of 0.42 eV, against a bar of 0.40 and 1.50 for predicting no change, once two partly finished cases are counted", "least_change_taken_as_resolved": "0.45 eV"}}, "failed": {"a barrier's change between two contacts on one III–V crystal": "an error in a change of 0.22 eV, against a bar of 0.40 and 0.17 for predicting no change", "a barrier's change between two nitrides or other such compounds on Si or Ge": "an error in a change of 0.36 eV, against a bar of 0.40 and 0.26 for predicting no change"}}, "notes": ["arsenic's chemical potential is against its layers as r²SCAN relaxed them, which lie much further apart than in grey arsenic", "every interface is clean and at 0 K; the search lets the outer 3 to 4 Å of each crystal mix, which for a reactive metal can take up most or all of the contact, as that may be only 11 Å thick", "the search is short and can miss the lowest arrangement, and the barriers have no image lowering or band bending", "the k-mesh is shifted to leave out the zone's centre, so states at a band's very edge aren't sampled; a negative barrier means that the Fermi level lies in the band, and its size is rough", "VASP supplied the band edges' small steps from the k-mesh to the true extrema, and the spin–orbit shift", "the two mixed elements' chemical potentials differ as the energies of formation of InAs and InP do, or as nearly as the contact allows", "In₂AsP is an ordered crystal, which stands for the alloy with equal parts"], "caution": "Some of these results are doubtful; see the notes after them.", "electron_barrier_eV": -0.11, "hole_barrier_eV": 0.86, "hse06_band_gap_eV": 0.75, "interface_energy_J_per_m2": -0.67, "interface_energy_with_no_reservoir_J_per_m2": 1.58, "values_are": "means over the cells", "cells_without_a_result": 0, "barrier_standard_error_eV": 0.08, "barrier_standard_error_is": "from the 0.14 eV by which such a contact's cells usually scatter", "chemical_potentials_against_the_elements_eV": {"In": -0.37, "As": -0.39, "P": -0.37, "Ti": -0.86, "Al": -1.73, "N": -1.73}, "cells": [{"contact_face": "(0001)", "contact_strains_percent": [0.9, -2.9], "area_angstrom2": 90.2, "formula": "Al36As25In46N48P27Ti97", "electron_barrier_eV": -0.12, "hole_barrier_eV": 0.87, "interface_energy_J_per_m2": -0.71, "rough_electron_barriers_at_the_semiconductors_upper_and_lower_faces_from_the_field_in_its_middle_eV": [-0.3, 0.06], "k_mesh": [4, 2, 1], "largest_force_eV_per_angstrom": 0.108, "relaxation_settled": true, "thickest_mixed_layer_angstrom": 0.5, "contact_atoms": 181, "contact_atoms_over_3.6_angstrom_from_the_semiconductors": 135, "structure_from_the_learned_potential": {"lattice_angstrom": [[4.247, 4.248, 0.0], [-12.742, 8.496, 0.0], [4.877, -1.101, 53.471]], "species": ["Ti", "Ti", "Ti", "Ti", "Ti", "Ti", "Ti", "Ti", "Ti", "Ti", "Ti", "Ti", "N", "N", "N", "N", "N", "N", "N", "N", "N", "N", "N", "N", "Ti", "Ti", "Ti", "Ti", "Ti", "Ti", "Ti", "Ti", "Ti", "Ti", "Ti", "Ti", "P", "P", "P", "P", "P", "P", "Ti", "In", "In", "In", "In", "In", "As", "As", "As", "As", "As", "In", "In", "In", "In", "In", "P", "P", "P", "P", "P", "In", "In", "In", "In", "In", "As", "As", "As", "As", "As", "In", "In", "In", "In", "In", "P", "P", "P", "P", "P", "In", "In", "In", "In", "In", "As", "As", "As", "As", "As", "In", "In", "In", "In", "In", "P", "P", "P", "P", "P", "In", "In", "In", "In", "In", "As", "As", "As", "As", "As", "In", "In", "In", "In", "In", "P", "P", "P", "P", "P", "In", "In", "In", "In", "In", "In", "As", "As", "As", "As", "As", "P", "Ti", "Ti", "Ti", "Ti", "Ti", "Ti", "Ti", "Ti", "Ti", "Ti", "Ti", "Ti", "N", "N", "N", "N", "N", "N", "N", "N", "N", "N", "N", "N", "Ti", "Ti", "Ti", "Ti", "Ti", "Ti", "Ti", "Ti", "Ti", "Ti", "Ti", "Ti", "Al", "Al", "Al", "Al", "Al", "Al", "Al", "Al", "Al", "Al", "Al", "Al", "Ti", "Ti", "Ti", "Ti", "Ti", "Ti", "Ti", "Ti", "Ti", "Ti", "Ti", "Ti", "N", "N", "N", "N", "N", "N", "N", "N", "N", "N", "N", "N", "Ti", "Ti", "Ti", "Ti", "Ti", "Ti", "Ti", "Ti", "Ti", "Ti", "Ti", "Ti", "Al", "Al", "Al", "Al", "Al", "Al", "Al", "Al", "Al", "Al", "Al", "Al", "Ti", "Ti", "Ti", "Ti", "Ti", "Ti", "Ti", "Ti", "Ti", "Ti", "Ti", "Ti", "N", "N", "N", "N", "N", "N", "N", "N", "N", "N", "N", "N", "Ti", "Ti", "Ti", "Ti", "Ti", "Ti", "Ti", "Ti", "Ti", "Ti", "Ti", "Ti", "Al", "Al", "Al", "Al", "Al", "Al", "Al", "Al", "Al", "Al", "Al", "Al"], "cartesian_positions_angstrom": [[-6.111, 5.278, -17.678], [-3.995, 7.395, -17.655], [-2.59, 1.734, -17.651], [-8.98, 5.984, -17.629], [0.257, 1.006, -17.621], [-3.269, 4.585, -17.635], [-0.45, 3.872, -17.625], [-1.149, 6.679, -17.631], [2.381, 3.137, -17.607], [-6.846, 8.122, -17.613], [-9.667, 8.798, -17.57], [-7.536, 10.916, -17.548], [-2.324, 7.861, -16.518], [-7.309, 6.452, -16.505], [-0.952, 2.198, -16.503], [-4.466, 5.771, -16.496], [-10.868, 10.004, -16.464], [-5.19, 8.577, -16.471], [-3.756, 2.923, -16.463], [1.192, 4.356, -16.45], [-1.63, 5.086, -16.44], [-8.711, 12.09, -16.412], [-8.02, 9.29, -16.377], [-10.15, 7.15, -16.359], [-3.506, 9.057, -15.42], [-5.66, 6.919, -15.358], [2.818, 4.829, -15.352], [-2.111, 3.41, -15.346], [0.664, 2.711, -15.317], [-4.938, 4.128, -15.324], [-8.472, 7.6, -15.279], [-11.351, 8.362, -15.194], [-2.823, 6.256, -15.203], [-9.238, 10.425, -15.172], [0.011, 5.563, -15.182], [-6.328, 9.759, -15.143], [-2.174, 1.816, -13.509], [-8.639, 5.854, -13.446], [-7.611, 10.987, -13.403], [-1.192, 6.864, -13.419], [1.632, 1.805, -13.375], [-4.652, 6.469, -13.245], [-6.378, 4.77, -12.905], [-3.256, 4.258, -12.806], [-8.717, 8.619, -12.546], [0.278, 4.18, -12.519], [0.196, 0.16, -11.827], [-4.567, 8.382, -11.414], [-1.818, 4.237, -10.64], [2.154, 4.223, -10.569], [-6.344, 4.276, -10.438], [-10.382, 8.493, -10.42], [-6.868, 8.499, -10.429], [-6.375, 10.615, -8.925], [-2.104, 6.304, -8.992], [-6.406, 6.402, -8.899], [2.148, 2.147, -8.939], [-2.123, 2.13, -9.022], [-8.495, 6.372, -7.501], [0.0, 6.372, -7.501], [-4.247, 6.372, -7.501], [-8.495, 10.62, -7.501], [0.0, 2.124, -7.501], [-8.495, 8.496, -6.048], [-4.247, 4.248, -6.048], [-4.247, 8.496, -6.048], [0.0, 0.0, -6.048], [0.0, 4.248, -6.048], [-10.618, 8.496, -4.501], [-6.371, 4.248, -4.501], [-6.371, 8.496, -4.501], [2.124, 4.248, -4.501], [-2.124, 4.248, -4.501], [-6.371, 10.62, -2.952], [-2.124, 6.372, -2.952], [-6.371, 6.372, -2.952], [2.124, 2.124, -2.952], [-2.124, 2.124, -2.952], [-8.495, 6.372, -1.5], [0.0, 6.372, -1.5], [-4.247, 6.372, -1.5], [-8.495, 10.62, -1.5], [0.0, 2.124, -1.5], [-8.495, 8.496, -0.047], [-4.247, 4.248, -0.047], [-4.247, 8.496, -0.047], [0.0, 0.0, -0.047], [0.0, 4.248, -0.047], [-10.618, 8.496, 1.5], [-6.371, 4.248, 1.5], [-6.371, 8.496, 1.5], [2.124, 4.248, 1.5], [-2.124, 4.248, 1.5], [-6.371, 10.62, 3.048], [-2.124, 6.372, 3.048], [-6.371, 6.372, 3.048], [2.124, 2.124, 3.048], [-2.124, 2.124, 3.048], [-8.495, 6.372, 4.501], [0.0, 6.372, 4.501], [-4.247, 6.372, 4.501], [-8.495, 10.62, 4.501], [0.0, 2.124, 4.501], [-8.495, 8.496, 5.954], [-4.247, 4.248, 5.954], [-4.247, 8.496, 5.954], [0.0, 0.0, 5.954], [0.0, 4.248, 5.954], [-10.618, 8.496, 7.501], [-6.371, 4.248, 7.501], [-6.371, 8.496, 7.501], [2.124, 4.248, 7.501], [-2.124, 4.248, 7.501], [-6.421, 10.619, 8.99], [-2.116, 6.394, 9.103], [-6.24, 6.352, 9.026], [2.132, 2.105, 9.086], [-2.215, 2.146, 9.002], [-8.483, 6.181, 10.266], [-0.089, 2.033, 10.461], [0.027, 6.777, 10.54], [-8.463, 10.542, 10.528], [-4.241, 6.291, 10.664], [0.055, 4.418, 11.226], [-8.405, 8.221, 11.638], [-4.17, 8.515, 11.94], [-4.344, 4.582, 12.721], [-0.461, 1.501, 12.952], [-8.253, 11.223, 12.978], [-10.361, 8.928, 13.359], [1.651, 3.81, 13.364], [-1.558, 4.192, 13.378], [-6.397, 8.864, 13.37], [-2.096, 6.907, 13.405], [-6.923, 5.694, 13.578], [-9.974, 10.79, 15.274], [-4.344, 9.344, 15.32], [-0.059, 3.053, 15.335], [-5.732, 4.406, 15.362], [-12.075, 8.674, 15.352], [-0.793, 5.832, 15.383], [-2.934, 3.71, 15.403], [-3.62, 6.536, 15.417], [-6.462, 7.226, 15.407], [2.083, 5.171, 15.403], [-9.267, 7.946, 15.415], [-7.144, 10.081, 15.432], [1.128, 1.84, 16.509], [3.246, 3.955, 16.511], [-8.807, 9.605, 16.53], [-3.143, 8.187, 16.546], [-2.427, 5.362, 16.548], [0.421, 4.66, 16.549], [-10.906, 7.496, 16.552], [-8.088, 6.745, 16.566], [-1.699, 2.559, 16.563], [-5.28, 6.051, 16.574], [-4.565, 3.23, 16.58], [-5.979, 8.892, 16.602], [1.609, 3.469, 17.697], [-0.514, 1.353, 17.705], [-8.326, 11.264, 17.709], [-10.444, 9.147, 17.711], [-6.919, 5.571, 17.726], [-4.79, 7.706, 17.73], [-1.232, 4.183, 17.726], [0.891, 6.305, 17.724], [-1.954, 7.002, 17.737], [-4.076, 4.881, 17.738], [-5.491, 10.543, 17.731], [-7.627, 8.423, 17.738], [-6.43, 7.231, 19.965], [-3.595, 6.525, 19.97], [-4.305, 9.353, 19.966], [-5.717, 4.399, 19.968], [-2.88, 3.695, 19.965], [-0.042, 2.988, 19.953], [-9.96, 10.782, 19.954], [-0.754, 5.822, 19.965], [2.081, 5.113, 19.955], [-12.087, 8.656, 19.955], [-9.262, 7.946, 19.965], [-7.138, 10.07, 19.962], [-7.613, 8.42, 22.201], [-4.782, 7.71, 22.204], [-5.489, 10.544, 22.202], [-6.905, 5.586, 22.204], [-4.072, 4.879, 22.204], [-1.238, 4.172, 22.201], [1.593, 3.466, 22.2], [-1.948, 7.003, 22.204], [0.886, 6.296, 22.201], [-0.53, 1.342, 22.199], [-10.443, 9.13, 22.201], [-8.32, 11.254, 22.2], [-8.09, 6.774, 23.374], [-5.258, 6.065, 23.375], [-5.967, 8.898, 23.374], [-3.135, 8.189, 23.376], [-4.549, 3.233, 23.375], [-1.716, 2.527, 23.373], [1.114, 1.82, 23.373], [-2.425, 5.357, 23.375], [0.407, 4.651, 23.373], [3.238, 3.944, 23.372], [-10.921, 7.483, 23.373], [-8.797, 9.607, 23.373], [-6.443, 7.251, 24.548], [-3.61, 6.542, 24.549], [-4.319, 9.375, 24.549], [-5.734, 4.419, 24.549], [-2.901, 3.711, 24.548], [-0.069, 3.004, 24.547], [-9.98, 10.792, 24.547], [-0.778, 5.835, 24.548], [2.054, 5.128, 24.547], [-12.104, 8.668, 24.547], [-9.274, 7.96, 24.547], [-7.15, 10.084, 24.547], [-7.63, 8.441, 26.783], [-4.8, 7.733, 26.784], [-5.507, 10.565, 26.783], [-6.924, 5.609, 26.784], [-4.092, 4.902, 26.783], [-1.259, 4.194, 26.782], [1.574, 3.486, 26.781], [-1.968, 7.026, 26.783], [0.864, 6.318, 26.782], [-0.55, 1.362, 26.781], [-10.46, 9.149, 26.782], [-8.337, 11.273, 26.782], [-6.445, 7.252, 29.025], [-3.615, 6.545, 29.024], [-4.321, 9.375, 29.024], [-5.738, 4.421, 29.024], [-2.906, 3.714, 29.022], [-0.072, 3.004, 29.02], [-9.98, 10.79, 29.02], [-0.782, 5.837, 29.022], [2.052, 5.128, 29.019], [-12.104, 8.666, 29.02], [-9.274, 7.958, 29.023], [-7.15, 10.082, 29.023], [-8.091, 6.776, 30.198], [-5.262, 6.07, 30.198], [-5.968, 8.899, 30.198], [-3.138, 8.193, 30.198], [-4.553, 3.238, 30.195], [-1.719, 2.53, 30.192], [1.114, 1.82, 30.192], [-2.43, 5.362, 30.196], [0.404, 4.654, 30.192], [3.238, 3.944, 30.192], [-10.919, 7.483, 30.196], [-8.796, 9.606, 30.196], [-7.612, 8.42, 31.376], [-4.785, 7.715, 31.375], [-5.488, 10.543, 31.375], [-6.909, 5.591, 31.374], [-4.078, 4.886, 31.372], [-1.242, 4.177, 31.368], [1.592, 3.467, 31.364], [-1.954, 7.009, 31.371], [0.881, 6.3, 31.366], [-0.532, 1.343, 31.363], [-10.442, 9.129, 31.369], [-8.318, 11.252, 31.368], [-6.422, 7.221, 33.627], [-3.605, 6.535, 33.614], [-4.3, 9.35, 33.632], [-5.733, 4.407, 33.614], [-2.894, 3.7, 33.592], [-0.04, 2.987, 33.592], [-9.958, 10.782, 33.598], [-0.766, 5.832, 33.595], [2.074, 5.111, 33.595], [-12.088, 8.644, 33.595], [-9.253, 7.93, 33.606], [-7.127, 10.062, 33.612]]}, "structure_relaxed_in_r2scan": {"lattice_angstrom": [[4.247, 4.248, 0.0], [-12.742, 8.496, 0.0], [4.874, -1.097, 53.552]], "species": ["Ti", "Ti", "Ti", "Ti", "Ti", "Ti", "Ti", "Ti", "Ti", "Ti", "Ti", "Ti", "N", "N", "N", "N", "N", "N", "N", "N", "N", "N", "N", "N", "Ti", "Ti", "Ti", "Ti", "Ti", "Ti", "Ti", "Ti", "Ti", "Ti", "Ti", "Ti", "P", "P", "P", "P", "P", "P", "Ti", "In", "In", "In", "In", "In", "As", "As", "As", "As", "As", "In", "In", "In", "In", "In", "P", "P", "P", "P", "P", "In", "In", "In", "In", "In", "As", "As", "As", "As", "As", "In", "In", "In", "In", "In", "P", "P", "P", "P", "P", "In", "In", "In", "In", "In", "As", "As", "As", "As", "As", "In", "In", "In", "In", "In", "P", "P", "P", "P", "P", "In", "In", "In", "In", "In", "As", "As", "As", "As", "As", "In", "In", "In", "In", "In", "P", "P", "P", "P", "P", "In", "In", "In", "In", "In", "In", "As", "As", "As", "As", "As", "P", "Ti", "Ti", "Ti", "Ti", "Ti", "Ti", "Ti", "Ti", "Ti", "Ti", "Ti", "Ti", "N", "N", "N", "N", "N", "N", "N", "N", "N", "N", "N", "N", "Ti", "Ti", "Ti", "Ti", "Ti", "Ti", "Ti", "Ti", "Ti", "Ti", "Ti", "Ti", "Al", "Al", "Al", "Al", "Al", "Al", "Al", "Al", "Al", "Al", "Al", "Al", "Ti", "Ti", "Ti", "Ti", "Ti", "Ti", "Ti", "Ti", "Ti", "Ti", "Ti", "Ti", "N", "N", "N", "N", "N", "N", "N", "N", "N", "N", "N", "N", "Ti", "Ti", "Ti", "Ti", "Ti", "Ti", "Ti", "Ti", "Ti", "Ti", "Ti", "Ti", "Al", "Al", "Al", "Al", "Al", "Al", "Al", "Al", "Al", "Al", "Al", "Al", "Ti", "Ti", "Ti", "Ti", "Ti", "Ti", "Ti", "Ti", "Ti", "Ti", "Ti", "Ti", "N", "N", "N", "N", "N", "N", "N", "N", "N", "N", "N", "N", "Ti", "Ti", "Ti", "Ti", "Ti", "Ti", "Ti", "Ti", "Ti", "Ti", "Ti", "Ti", "Al", "Al", "Al", "Al", "Al", "Al", "Al", "Al", "Al", "Al", "Al", "Al"], "cartesian_positions_angstrom": [[-6.106, 5.28, -17.686], [-3.99, 7.39, -17.669], [-2.577, 1.739, -17.654], [-8.967, 5.98, -17.65], [0.261, 1.015, -17.644], [-3.27, 4.584, -17.645], [-0.441, 3.872, -17.639], [-1.152, 6.675, -17.635], [2.391, 3.139, -17.634], [-6.829, 8.115, -17.637], [-9.663, 8.808, -17.61], [-7.526, 10.928, -17.571], [-2.33, 7.865, -16.515], [-7.32, 6.456, -16.518], [-0.94, 2.204, -16.503], [-4.475, 5.769, -16.484], [-10.862, 10.009, -16.484], [-5.186, 8.578, -16.469], [-3.749, 2.926, -16.465], [1.209, 4.36, -16.466], [-1.63, 5.074, -16.437], [-8.714, 12.087, -16.44], [-8.017, 9.291, -16.411], [-10.137, 7.159, -16.39], [-3.518, 9.077, -15.406], [-5.695, 6.928, -15.342], [2.836, 4.83, -15.332], [-2.103, 3.401, -15.339], [0.683, 2.723, -15.309], [-4.966, 4.125, -15.331], [-8.471, 7.616, -15.304], [-11.351, 8.39, -15.222], [-2.831, 6.262, -15.236], [-9.24, 10.43, -15.217], [0.018, 5.573, -15.222], [-6.352, 9.766, -15.207], [-2.137, 1.796, -13.472], [-8.626, 5.853, -13.43], [-7.637, 11.016, -13.418], [-1.194, 6.866, -13.422], [1.619, 1.755, -13.393], [-4.643, 6.514, -13.238], [-6.371, 4.819, -12.925], [-3.229, 4.325, -12.832], [-8.712, 8.59, -12.592], [0.235, 4.155, -12.599], [0.155, 0.135, -11.796], [-4.522, 8.375, -11.399], [-1.824, 4.234, -10.642], [2.096, 4.211, -10.572], [-6.295, 4.272, -10.431], [-10.379, 8.493, -10.424], [-6.844, 8.502, -10.431], [-6.373, 10.613, -8.932], [-2.107, 6.308, -9.0], [-6.402, 6.393, -8.911], [2.146, 2.146, -8.946], [-2.132, 2.12, -9.031], [-8.495, 6.372, -7.501], [0.0, 6.372, -7.501], [-4.247, 6.372, -7.501], [-8.495, 10.62, -7.501], [0.0, 2.124, -7.501], [-8.495, 8.496, -6.048], [-4.247, 4.248, -6.048], [-4.247, 8.496, -6.048], [0.0, 0.0, -6.048], [0.0, 4.248, -6.048], [-10.618, 8.496, -4.501], [-6.371, 4.248, -4.501], [-6.371, 8.496, -4.501], [2.124, 4.248, -4.501], [-2.124, 4.248, -4.501], [-6.371, 10.62, -2.952], [-2.124, 6.372, -2.952], [-6.371, 6.372, -2.952], [2.124, 2.124, -2.952], [-2.124, 2.124, -2.952], [-8.495, 6.372, -1.5], [0.0, 6.372, -1.5], [-4.247, 6.372, -1.5], [-8.495, 10.62, -1.5], [0.0, 2.124, -1.5], [-8.495, 8.496, -0.047], [-4.247, 4.248, -0.047], [-4.247, 8.496, -0.047], [0.0, 0.0, -0.047], [0.0, 4.248, -0.047], [-10.618, 8.496, 1.5], [-6.371, 4.248, 1.5], [-6.371, 8.496, 1.5], [2.124, 4.248, 1.5], [-2.124, 4.248, 1.5], [-6.371, 10.62, 3.048], [-2.124, 6.372, 3.048], [-6.371, 6.372, 3.048], [2.124, 2.124, 3.048], [-2.124, 2.124, 3.048], [-8.495, 6.372, 4.501], [0.0, 6.372, 4.501], [-4.247, 6.372, 4.501], [-8.495, 10.62, 4.501], [0.0, 2.124, 4.501], [-8.495, 8.496, 5.954], [-4.247, 4.248, 5.954], [-4.247, 8.496, 5.954], [0.0, 0.0, 5.954], [0.0, 4.248, 5.954], [-10.618, 8.496, 7.501], [-6.371, 4.248, 7.501], [-6.371, 8.496, 7.501], [2.124, 4.248, 7.501], [-2.124, 4.248, 7.501], [-6.414, 10.619, 8.998], [-2.104, 6.387, 9.109], [-6.251, 6.353, 9.039], [2.119, 2.102, 9.094], [-2.231, 2.14, 9.004], [-8.491, 6.15, 10.275], [-0.102, 2.038, 10.444], [0.023, 6.775, 10.534], [-8.466, 10.511, 10.514], [-4.238, 6.302, 10.654], [0.054, 4.426, 11.242], [-8.4, 8.188, 11.65], [-4.142, 8.484, 11.994], [-4.324, 4.739, 12.793], [-0.466, 1.517, 12.947], [-8.291, 11.202, 12.961], [-10.381, 8.922, 13.305], [1.684, 3.816, 13.322], [-1.55, 4.15, 13.364], [-6.41, 8.87, 13.352], [-2.001, 6.952, 13.401], [-6.936, 5.766, 13.547], [-9.992, 10.793, 15.281], [-4.368, 9.361, 15.314], [-0.085, 3.082, 15.305], [-5.745, 4.432, 15.36], [-12.065, 8.681, 15.326], [-0.775, 5.858, 15.369], [-2.942, 3.712, 15.374], [-3.63, 6.573, 15.396], [-6.454, 7.235, 15.411], [2.054, 5.19, 15.374], [-9.264, 7.937, 15.354], [-7.134, 10.092, 15.395], [1.125, 1.834, 16.485], [3.243, 3.965, 16.471], [-8.796, 9.599, 16.497], [-3.142, 8.2, 16.532], [-2.432, 5.372, 16.521], [0.429, 4.666, 16.531], [-10.902, 7.5, 16.525], [-8.083, 6.753, 16.556], [-1.707, 2.57, 16.537], [-5.274, 6.062, 16.557], [-4.565, 3.236, 16.556], [-5.975, 8.903, 16.574], [1.617, 3.461, 17.663], [-0.51, 1.359, 17.666], [-8.317, 11.263, 17.682], [-10.432, 9.137, 17.677], [-6.912, 5.58, 17.707], [-4.785, 7.719, 17.722], [-1.226, 4.184, 17.704], [0.893, 6.306, 17.703], [-1.948, 7.003, 17.712], [-4.074, 4.888, 17.71], [-5.487, 10.549, 17.713], [-7.62, 8.424, 17.726], [-6.422, 7.224, 19.96], [-3.584, 6.519, 19.962], [-4.297, 9.349, 19.96], [-5.702, 4.391, 19.96], [-2.867, 3.686, 19.955], [-0.033, 2.981, 19.939], [-9.949, 10.767, 19.942], [-0.743, 5.816, 19.956], [2.09, 5.099, 19.943], [-12.075, 8.646, 19.941], [-9.258, 7.936, 19.956], [-7.13, 10.058, 19.954], [-7.61, 8.422, 22.207], [-4.777, 7.713, 22.213], [-5.486, 10.546, 22.209], [-6.899, 5.587, 22.211], [-4.065, 4.88, 22.209], [-1.232, 4.172, 22.206], [1.598, 3.468, 22.205], [-1.942, 7.004, 22.208], [0.891, 6.298, 22.209], [-0.526, 1.343, 22.204], [-10.439, 9.133, 22.207], [-8.316, 11.257, 22.207], [-8.089, 6.777, 23.377], [-5.256, 6.068, 23.379], [-5.967, 8.901, 23.379], [-3.133, 8.191, 23.379], [-4.548, 3.236, 23.379], [-1.716, 2.53, 23.378], [1.114, 1.823, 23.375], [-2.423, 5.359, 23.378], [0.408, 4.654, 23.377], [3.238, 3.948, 23.376], [-10.921, 7.487, 23.376], [-8.797, 9.611, 23.376], [-6.448, 7.256, 24.546], [-3.614, 6.547, 24.547], [-4.323, 9.38, 24.547], [-5.738, 4.424, 24.549], [-2.906, 3.716, 24.548], [-0.074, 3.01, 24.546], [-9.987, 10.797, 24.546], [-0.782, 5.84, 24.547], [2.05, 5.134, 24.547], [-12.109, 8.674, 24.545], [-9.279, 7.966, 24.545], [-7.156, 10.09, 24.546], [-7.639, 8.454, 26.8], [-4.809, 7.746, 26.8], [-5.517, 10.576, 26.8], [-6.933, 5.622, 26.801], [-4.101, 4.912, 26.801], [-1.268, 4.205, 26.8], [1.563, 3.496, 26.799], [-1.977, 7.038, 26.801], [0.855, 6.329, 26.8], [-0.559, 1.375, 26.799], [-10.471, 9.161, 26.798], [-8.346, 11.285, 26.799], [-6.448, 7.256, 29.057], [-3.618, 6.549, 29.057], [-4.325, 9.38, 29.056], [-5.741, 4.425, 29.054], [-2.909, 3.717, 29.053], [-0.075, 3.008, 29.052], [-9.985, 10.794, 29.051], [-0.786, 5.841, 29.053], [2.048, 5.132, 29.052], [-12.108, 8.672, 29.051], [-9.277, 7.963, 29.056], [-7.154, 10.088, 29.056], [-8.09, 6.777, 30.226], [-5.26, 6.07, 30.228], [-5.967, 8.9, 30.226], [-3.137, 8.194, 30.227], [-4.552, 3.238, 30.223], [-1.718, 2.529, 30.22], [1.116, 1.82, 30.22], [-2.428, 5.361, 30.225], [0.405, 4.653, 30.22], [3.239, 3.943, 30.221], [-10.919, 7.484, 30.226], [-8.795, 9.606, 30.224], [-7.607, 8.42, 31.401], [-4.779, 7.715, 31.403], [-5.484, 10.544, 31.399], [-6.903, 5.59, 31.398], [-4.072, 4.883, 31.394], [-1.237, 4.172, 31.39], [1.596, 3.466, 31.386], [-1.949, 7.007, 31.392], [0.887, 6.298, 31.391], [-0.527, 1.34, 31.389], [-10.437, 9.13, 31.394], [-8.315, 11.252, 31.39], [-6.412, 7.215, 33.674], [-3.589, 6.526, 33.657], [-4.29, 9.341, 33.673], [-5.72, 4.392, 33.659], [-2.888, 3.691, 33.643], [-0.036, 2.976, 33.646], [-9.947, 10.775, 33.65], [-0.752, 5.822, 33.642], [2.083, 5.106, 33.644], [-12.081, 8.635, 33.648], [-9.25, 7.929, 33.655], [-7.112, 10.049, 33.66]]}}, {"contact_face": "(0001)", "contact_strains_percent": [4.6, -3.7], "area_angstrom2": 108.3, "formula": "Al42As31In54N56P32Ti113", "electron_barrier_eV": -0.02, "hole_barrier_eV": 0.77, "interface_energy_J_per_m2": -0.6, "rough_electron_barriers_at_the_semiconductors_upper_and_lower_faces_from_the_field_in_its_middle_eV": [0.09, -0.12], "k_mesh": [4, 2, 1], "largest_force_eV_per_angstrom": 0.051, "relaxation_settled": true, "thickest_mixed_layer_angstrom": 0.5, "contact_atoms": 211, "contact_atoms_over_3.6_angstrom_from_the_semiconductors": 160, "structure_from_the_learned_potential": {"lattice_angstrom": [[4.247, 4.248, 0.0], [-12.742, 12.744, 0.0], [-0.424, 1.856, 53.428]], "species": ["Ti", "Ti", "Ti", "Ti", "Ti", "Ti", "Ti", "Ti", "Ti", "Ti", "Ti", "Ti", "Ti", "Ti", "N", "N", "N", "N", "N", "N", "N", "N", "N", "N", "N", "N", "N", "N", "Ti", "Ti", "Ti", "Ti", "Ti", "Ti", "Ti", "Ti", "Ti", "Ti", "Ti", "Ti", "Ti", "Ti", "P", "P", "P", "P", "P", "P", "P", "As", "In", "In", "In", "In", "In", "In", "As", "As", "As", "As", "As", "As", "In", "In", "In", "In", "In", "In", "P", "P", "P", "P", "P", "P", "In", "In", "In", "In", "In", "In", "As", "As", "As", "As", "As", "As", "In", "In", "In", "In", "In", "In", "P", "P", "P", "P", "P", "P", "In", "In", "In", "In", "In", "In", "As", "As", "As", "As", "As", "As", "In", "In", "In", "In", "In", "In", "P", "P", "P", "P", "P", "P", "In", "In", "In", "In", "In", "In", "As", "As", "As", "As", "As", "As", "In", "In", "In", "In", "In", "In", "P", "P", "P", "P", "P", "P", "In", "In", "In", "In", "In", "In", "Ti", "As", "As", "As", "As", "As", "As", "P", "Ti", "Ti", "Ti", "Ti", "Ti", "Ti", "Ti", "Ti", "Ti", "Ti", "Ti", "Ti", "Ti", "Ti", "N", "N", "N", "N", "N", "N", "N", "N", "N", "N", "N", "N", "N", "N", "Ti", "Ti", "Ti", "Ti", "Ti", "Ti", "Ti", "Ti", "Ti", "Ti", "Ti", "Ti", "Ti", "Ti", "Al", "Al", "Al", "Al", "Al", "Al", "Al", "Al", "Al", "Al", "Al", "Al", "Al", "Al", "Ti", "Ti", "Ti", "Ti", "Ti", "Ti", "Ti", "Ti", "Ti", "Ti", "Ti", "Ti", "Ti", "Ti", "N", "N", "N", "N", "N", "N", "N", "N", "N", "N", "N", "N", "N", "N", "Ti", "Ti", "Ti", "Ti", "Ti", "Ti", "Ti", "Ti", "Ti", "Ti", "Ti", "Ti", "Ti", "Ti", "Al", "Al", "Al", "Al", "Al", "Al", "Al", "Al", "Al", "Al", "Al", "Al", "Al", "Al", "Ti", "Ti", "Ti", "Ti", "Ti", "Ti", "Ti", "Ti", "Ti", "Ti", "Ti", "Ti", "Ti", "Ti", "N", "N", "N", "N", "N", "N", "N", "N", "N", "N", "N", "N", "N", "N", "Ti", "Ti", "Ti", "Ti", "Ti", "Ti", "Ti", "Ti", "Ti", "Ti", "Ti", "Ti", "Ti", "Ti", "Al", "Al", "Al", "Al", "Al", "Al", "Al", "Al", "Al", "Al", "Al", "Al", "Al", "Al"], "cartesian_positions_angstrom": [[-8.215, 13.148, -17.786], [-7.308, 10.39, -17.796], [-10.324, 11.025, -17.786], [-5.177, 12.515, -17.792], [-6.416, 7.654, -17.763], [-4.284, 9.778, -17.763], [-1.537, 1.581, -17.73], [0.584, 3.719, -17.722], [-3.37, 7.052, -17.731], [-2.472, 4.321, -17.722], [-1.258, 9.145, -17.73], [-11.243, 13.73, -17.724], [-0.344, 6.462, -17.713], [-9.115, 15.883, -17.72], [-8.625, 11.502, -16.663], [-6.47, 13.629, -16.66], [-7.724, 8.777, -16.662], [-9.512, 14.245, -16.617], [-3.809, 5.423, -16.61], [-0.751, 4.84, -16.593], [-5.598, 10.883, -16.63], [0.164, 2.076, -16.593], [-2.608, 10.265, -16.598], [-4.705, 8.174, -16.594], [1.366, 6.952, -16.564], [-11.623, 12.131, -16.551], [2.322, 4.216, -16.534], [-1.646, 7.548, -16.529], [-5.147, 6.534, -15.525], [-6.914, 11.996, -15.541], [-7.712, 14.757, -15.498], [-1.12, 3.202, -15.465], [0.988, 5.351, -15.45], [-9.03, 9.852, -15.461], [1.908, 2.568, -15.428], [-6.03, 9.275, -15.449], [-3.042, 8.676, -15.435], [-3.904, 11.432, -15.45], [-2.081, 5.941, -15.398], [-9.821, 12.608, -15.405], [0.083, 8.088, -15.289], [-0.243, 0.48, -15.288], [-4.405, 9.865, -13.689], [-9.177, 15.215, -13.596], [-0.524, 6.194, -13.562], [-3.912, 6.06, -13.567], [-10.393, 11.022, -13.58], [-8.174, 11.333, -13.583], [0.387, 2.359, -13.488], [2.216, 6.286, -13.423], [-4.242, 12.611, -12.737], [-0.023, 8.295, -12.002], [0.002, 0.132, -11.977], [-4.278, 8.084, -11.884], [-8.454, 13.263, -11.87], [0.019, 4.324, -11.797], [-6.572, 8.428, -10.694], [-6.151, 12.814, -10.69], [-2.126, 8.47, -10.468], [-10.614, 12.791, -10.457], [-2.182, 4.222, -10.422], [2.176, 4.288, -10.364], [-6.376, 10.632, -9.084], [-10.579, 10.589, -8.967], [-2.126, 6.373, -8.903], [-2.154, 10.67, -8.965], [2.116, 2.128, -8.883], [2.126, 6.397, -8.862], [-4.247, 10.62, -7.501], [-8.495, 10.62, -7.501], [0.0, 6.372, -7.501], [-4.247, 6.372, -7.501], [-8.495, 14.868, -7.501], [0.0, 2.124, -7.501], [-4.247, 12.744, -6.048], [-8.495, 12.744, -6.048], [0.0, 8.496, -6.048], [-4.247, 8.496, -6.048], [0.0, 0.0, -6.048], [0.0, 4.248, -6.048], [-6.371, 12.744, -4.501], [-10.618, 12.744, -4.501], [-2.124, 8.496, -4.501], [-6.371, 8.496, -4.501], [2.124, 4.248, -4.501], [-2.124, 4.248, -4.501], [-6.371, 10.62, -2.952], [-10.618, 10.62, -2.952], [-2.124, 6.372, -2.952], [-2.124, 10.62, -2.952], [2.124, 2.124, -2.952], [2.124, 6.372, -2.952], [-4.247, 10.62, -1.5], [-8.495, 10.62, -1.5], [0.0, 6.372, -1.5], [-4.247, 6.372, -1.5], [-8.495, 14.868, -1.5], [0.0, 2.124, -1.5], [-4.247, 12.744, -0.047], [-8.495, 12.744, -0.047], [0.0, 8.496, -0.047], [-4.247, 8.496, -0.047], [0.0, 0.0, -0.047], [0.0, 4.248, -0.047], [-6.371, 12.744, 1.5], [-10.618, 12.744, 1.5], [-2.124, 8.496, 1.5], [-6.371, 8.496, 1.5], [2.124, 4.248, 1.5], [-2.124, 4.248, 1.5], [-6.371, 10.62, 3.048], [-10.618, 10.62, 3.048], [-2.124, 6.372, 3.048], [-2.124, 10.62, 3.048], [2.124, 2.124, 3.048], [2.124, 6.372, 3.048], [-4.247, 10.62, 4.501], [-8.495, 10.62, 4.501], [0.0, 6.372, 4.501], [-4.247, 6.372, 4.501], [-8.495, 14.868, 4.501], [0.0, 2.124, 4.501], [-4.247, 12.744, 5.954], [-8.495, 12.744, 5.954], [0.0, 8.496, 5.954], [-4.247, 8.496, 5.954], [0.0, 0.0, 5.954], [0.0, 4.248, 5.954], [-6.371, 12.744, 7.501], [-10.618, 12.744, 7.501], [-2.124, 8.496, 7.501], [-6.371, 8.496, 7.501], [2.124, 4.248, 7.501], [-2.124, 4.248, 7.501], [-6.373, 10.613, 9.029], [-10.652, 10.615, 9.034], [-2.078, 6.375, 9.052], [-2.138, 10.619, 8.998], [2.045, 2.131, 9.05], [2.163, 6.379, 9.095], [-4.258, 6.448, 10.4], [-8.508, 10.418, 10.429], [-4.248, 10.363, 10.448], [-8.508, 14.756, 10.483], [0.002, 2.444, 10.568], [-0.016, 6.43, 10.633], [0.029, 0.134, 11.405], [-4.207, 12.465, 11.75], [-4.129, 4.423, 11.95], [-4.129, 8.341, 12.142], [-8.381, 11.326, 12.775], [-0.012, 5.104, 12.845], [-8.699, 14.346, 12.932], [-6.32, 13.201, 13.292], [-6.473, 9.269, 13.296], [-10.789, 12.916, 13.372], [2.547, 3.595, 13.396], [-2.051, 9.589, 13.389], [-1.98, 3.122, 13.425], [-2.881, 6.201, 13.59], [-8.58, 9.021, 15.219], [-6.45, 11.171, 15.242], [-8.244, 16.59, 15.306], [-1.563, 5.068, 15.344], [-10.364, 14.518, 15.352], [-3.369, 10.518, 15.342], [-4.574, 5.663, 15.36], [-2.486, 7.798, 15.368], [0.595, 7.174, 15.387], [-9.48, 11.783, 15.373], [-0.668, 2.322, 15.402], [1.45, 4.474, 15.415], [-5.522, 8.389, 15.408], [-7.386, 13.877, 15.464], [-7.236, 7.914, 16.461], [-5.126, 10.025, 16.462], [-8.14, 10.63, 16.465], [-1.173, 6.692, 16.512], [-3.276, 4.562, 16.521], [-6.011, 12.756, 16.509], [-11.181, 11.257, 16.521], [-0.255, 3.946, 16.533], [-4.18, 7.284, 16.521], [0.67, 1.218, 16.533], [1.883, 6.098, 16.545], [-9.081, 13.372, 16.562], [-2.087, 9.434, 16.561], [2.784, 3.362, 16.578], [-4.692, 11.649, 17.614], [-6.836, 9.538, 17.62], [-9.84, 10.128, 17.646], [-0.758, 8.311, 17.671], [-7.724, 12.239, 17.659], [-2.874, 6.191, 17.676], [-3.796, 8.929, 17.667], [-5.916, 6.804, 17.669], [0.153, 5.587, 17.686], [-10.771, 12.868, 17.684], [3.198, 4.982, 17.693], [1.065, 2.849, 17.692], [-1.96, 3.468, 17.695], [-8.643, 14.998, 17.701], [-7.292, 13.889, 19.9], [-8.212, 16.63, 19.914], [-3.371, 10.565, 19.892], [-8.52, 9.038, 19.88], [-9.422, 11.764, 19.9], [-10.343, 14.503, 19.915], [1.49, 4.493, 19.917], [0.577, 7.225, 19.912], [-4.579, 5.708, 19.901], [-5.496, 8.442, 19.893], [-6.392, 11.161, 19.882], [-0.625, 2.37, 19.919], [-1.536, 5.105, 19.912], [-2.453, 7.834, 19.902], [-7.728, 12.253, 22.128], [-8.638, 14.985, 22.134], [-3.789, 8.918, 22.128], [-4.697, 11.648, 22.126], [-9.851, 10.13, 22.128], [-10.762, 12.861, 22.136], [1.069, 2.85, 22.141], [0.157, 5.582, 22.14], [-0.754, 8.313, 22.135], [-5.913, 6.795, 22.127], [-6.822, 9.524, 22.126], [3.192, 4.974, 22.141], [-1.967, 3.458, 22.14], [-2.878, 6.189, 22.134], [-6.018, 12.753, 23.284], [-11.173, 11.236, 23.288], [-2.077, 9.418, 23.286], [-7.233, 7.9, 23.282], [-8.141, 10.63, 23.284], [-9.05, 13.36, 23.288], [2.782, 3.348, 23.293], [1.869, 6.081, 23.295], [-3.29, 4.564, 23.291], [-4.201, 7.294, 23.286], [-5.11, 10.024, 23.282], [0.658, 1.224, 23.294], [-0.255, 3.957, 23.295], [-1.166, 6.688, 23.292], [-7.338, 13.857, 24.442], [-8.248, 16.589, 24.447], [-3.398, 10.522, 24.44], [-8.553, 9.003, 24.44], [-9.461, 11.733, 24.443], [-10.371, 14.465, 24.447], [1.458, 4.454, 24.45], [0.546, 7.186, 24.448], [-4.612, 5.668, 24.444], [-5.521, 8.398, 24.44], [-6.429, 11.127, 24.44], [-0.665, 2.33, 24.45], [-1.578, 5.062, 24.448], [-2.488, 7.792, 24.444], [-7.762, 12.223, 26.669], [-8.673, 14.956, 26.672], [-3.82, 8.885, 26.671], [-4.729, 11.615, 26.668], [-9.886, 10.099, 26.669], [-10.797, 12.832, 26.672], [1.033, 2.82, 26.676], [0.121, 5.551, 26.677], [-0.788, 8.28, 26.675], [-5.944, 6.761, 26.671], [-6.852, 9.491, 26.668], [3.156, 4.944, 26.676], [-2.002, 3.427, 26.677], [-2.912, 6.156, 26.675], [-7.342, 13.861, 28.899], [-8.254, 16.595, 28.903], [-3.397, 10.517, 28.902], [-8.554, 9.002, 28.898], [-9.465, 11.737, 28.899], [-10.378, 14.471, 28.903], [1.453, 4.458, 28.909], [0.543, 7.185, 28.912], [-4.612, 5.664, 28.908], [-5.521, 8.393, 28.903], [-6.43, 11.126, 28.898], [-0.671, 2.334, 28.909], [-1.581, 5.061, 28.912], [-2.489, 7.788, 28.909], [-6.019, 12.755, 30.052], [-11.178, 11.242, 30.054], [-2.077, 9.415, 30.063], [-7.233, 7.898, 30.056], [-8.142, 10.631, 30.052], [-9.054, 13.366, 30.054], [2.776, 3.355, 30.06], [1.865, 6.085, 30.067], [-3.292, 4.564, 30.069], [-4.201, 7.292, 30.064], [-5.109, 10.021, 30.056], [0.652, 1.231, 30.06], [-0.259, 3.961, 30.067], [-1.168, 6.688, 30.069], [-7.731, 12.257, 31.207], [-8.642, 14.993, 31.212], [-3.789, 8.916, 31.221], [-4.698, 11.647, 31.21], [-9.854, 10.133, 31.207], [-10.766, 12.868, 31.212], [1.064, 2.857, 31.22], [0.154, 5.584, 31.23], [-0.757, 8.312, 31.227], [-5.913, 6.792, 31.22], [-6.82, 9.522, 31.212], [3.188, 4.98, 31.22], [-1.97, 3.46, 31.228], [-2.88, 6.188, 31.228], [-7.304, 13.899, 33.419], [-8.22, 16.643, 33.437], [-3.361, 10.544, 33.446], [-8.515, 9.031, 33.427], [-9.43, 11.774, 33.421], [-10.345, 14.516, 33.435], [1.497, 4.497, 33.463], [0.578, 7.218, 33.465], [-4.582, 5.695, 33.46], [-5.486, 8.419, 33.447], [-6.399, 11.153, 33.429], [-0.627, 2.369, 33.459], [-1.543, 5.093, 33.464], [-2.457, 7.823, 33.464]]}, "structure_relaxed_in_r2scan": {"lattice_angstrom": [[4.247, 4.248, 0.0], [-12.742, 12.744, 0.0], [-0.365, 1.929, 53.441]], "species": ["Ti", "Ti", "Ti", "Ti", "Ti", "Ti", "Ti", "Ti", "Ti", "Ti", "Ti", "Ti", "Ti", "Ti", "N", "N", "N", "N", "N", "N", "N", "N", "N", "N", "N", "N", "N", "N", "Ti", "Ti", "Ti", "Ti", "Ti", "Ti", "Ti", "Ti", "Ti", "Ti", "Ti", "Ti", "Ti", "Ti", "P", "P", "P", "P", "P", "P", "P", "As", "In", "In", "In", "In", "In", "In", "As", "As", "As", "As", "As", "As", "In", "In", "In", "In", "In", "In", "P", "P", "P", "P", "P", "P", "In", "In", "In", "In", "In", "In", "As", "As", "As", "As", "As", "As", "In", "In", "In", "In", "In", "In", "P", "P", "P", "P", "P", "P", "In", "In", "In", "In", "In", "In", "As", "As", "As", "As", "As", "As", "In", "In", "In", "In", "In", "In", "P", "P", "P", "P", "P", "P", "In", "In", "In", "In", "In", "In", "As", "As", "As", "As", "As", "As", "In", "In", "In", "In", "In", "In", "P", "P", "P", "P", "P", "P", "In", "In", "In", "In", "In", "In", "Ti", "As", "As", "As", "As", "As", "As", "P", "Ti", "Ti", "Ti", "Ti", "Ti", "Ti", "Ti", "Ti", "Ti", "Ti", "Ti", "Ti", "Ti", "Ti", "N", "N", "N", "N", "N", "N", "N", "N", "N", "N", "N", "N", "N", "N", "Ti", "Ti", "Ti", "Ti", "Ti", "Ti", "Ti", "Ti", "Ti", "Ti", "Ti", "Ti", "Ti", "Ti", "Al", "Al", "Al", "Al", "Al", "Al", "Al", "Al", "Al", "Al", "Al", "Al", "Al", "Al", "Ti", "Ti", "Ti", "Ti", "Ti", "Ti", "Ti", "Ti", "Ti", "Ti", "Ti", "Ti", "Ti", "Ti", "N", "N", "N", "N", "N", "N", "N", "N", "N", "N", "N", "N", "N", "N", "Ti", "Ti", "Ti", "Ti", "Ti", "Ti", "Ti", "Ti", "Ti", "Ti", "Ti", "Ti", "Ti", "Ti", "Al", "Al", "Al", "Al", "Al", "Al", "Al", "Al", "Al", "Al", "Al", "Al", "Al", "Al", "Ti", "Ti", "Ti", "Ti", "Ti", "Ti", "Ti", "Ti", "Ti", "Ti", "Ti", "Ti", "Ti", "Ti", "N", "N", "N", "N", "N", "N", "N", "N", "N", "N", "N", "N", "N", "N", "Ti", "Ti", "Ti", "Ti", "Ti", "Ti", "Ti", "Ti", "Ti", "Ti", "Ti", "Ti", "Ti", "Ti", "Al", "Al", "Al", "Al", "Al", "Al", "Al", "Al", "Al", "Al", "Al", "Al", "Al", "Al"], "cartesian_positions_angstrom": [[-8.274, 13.061, -17.817], [-7.364, 10.302, -17.84], [-10.384, 10.952, -17.814], [-5.245, 12.427, -17.839], [-6.479, 7.564, -17.804], [-4.356, 9.682, -17.8], [-1.603, 1.5, -17.749], [0.53, 3.64, -17.745], [-3.433, 6.961, -17.746], [-2.541, 4.245, -17.743], [-1.332, 9.063, -17.756], [-11.307, 13.653, -17.765], [-0.402, 6.374, -17.729], [-9.17, 15.808, -17.75], [-8.68, 11.421, -16.699], [-6.532, 13.541, -16.718], [-7.8, 8.692, -16.686], [-9.566, 14.153, -16.652], [-3.891, 5.344, -16.608], [-0.809, 4.752, -16.607], [-5.674, 10.804, -16.672], [0.099, 1.988, -16.624], [-2.689, 10.175, -16.631], [-4.779, 8.077, -16.608], [1.288, 6.864, -16.585], [-11.698, 12.047, -16.574], [2.262, 4.132, -16.543], [-1.717, 7.465, -16.544], [-5.247, 6.436, -15.503], [-6.984, 11.931, -15.539], [-7.787, 14.647, -15.524], [-1.202, 3.115, -15.501], [0.893, 5.248, -15.428], [-9.118, 9.774, -15.522], [1.862, 2.455, -15.455], [-6.121, 9.188, -15.493], [-3.13, 8.586, -15.427], [-3.995, 11.325, -15.523], [-2.144, 5.85, -15.395], [-9.928, 12.527, -15.429], [-0.002, 8.007, -15.338], [-0.31, 0.416, -15.288], [-4.544, 9.825, -13.699], [-9.244, 15.023, -13.614], [-0.59, 6.18, -13.555], [-3.895, 6.215, -13.582], [-10.492, 10.837, -13.598], [-8.296, 11.178, -13.622], [0.345, 2.52, -13.58], [2.205, 6.203, -13.428], [-3.469, 12.442, -13.015], [0.071, 8.318, -12.14], [0.039, 0.084, -12.171], [-4.158, 8.175, -11.818], [-8.405, 13.122, -11.821], [0.049, 4.334, -11.752], [-6.476, 8.44, -10.617], [-6.042, 12.814, -10.735], [-1.981, 8.487, -10.467], [-10.65, 12.754, -10.495], [-2.176, 4.215, -10.43], [2.258, 4.261, -10.406], [-6.392, 10.746, -9.078], [-10.599, 10.526, -8.993], [-2.121, 6.373, -8.92], [-2.145, 10.648, -8.951], [2.118, 2.102, -8.917], [2.13, 6.354, -8.884], [-4.247, 10.62, -7.501], [-8.495, 10.62, -7.501], [0.0, 6.372, -7.501], [-4.247, 6.372, -7.501], [-8.495, 14.868, -7.501], [0.0, 2.124, -7.501], [-4.247, 12.744, -6.048], [-8.495, 12.744, -6.048], [0.0, 8.496, -6.048], [-4.247, 8.496, -6.048], [0.0, 0.0, -6.048], [0.0, 4.248, -6.048], [-6.371, 12.744, -4.501], [-10.618, 12.744, -4.501], [-2.124, 8.496, -4.501], [-6.371, 8.496, -4.501], [2.124, 4.248, -4.501], [-2.124, 4.248, -4.501], [-6.371, 10.62, -2.952], [-10.618, 10.62, -2.952], [-2.124, 6.372, -2.952], [-2.124, 10.62, -2.952], [2.124, 2.124, -2.952], [2.124, 6.372, -2.952], [-4.247, 10.62, -1.5], [-8.495, 10.62, -1.5], [0.0, 6.372, -1.5], [-4.247, 6.372, -1.5], [-8.495, 14.868, -1.5], [0.0, 2.124, -1.5], [-4.247, 12.744, -0.047], [-8.495, 12.744, -0.047], [0.0, 8.496, -0.047], [-4.247, 8.496, -0.047], [0.0, 0.0, -0.047], [0.0, 4.248, -0.047], [-6.371, 12.744, 1.5], [-10.618, 12.744, 1.5], [-2.124, 8.496, 1.5], [-6.371, 8.496, 1.5], [2.124, 4.248, 1.5], [-2.124, 4.248, 1.5], [-6.371, 10.62, 3.048], [-10.618, 10.62, 3.048], [-2.124, 6.372, 3.048], [-2.124, 10.62, 3.048], [2.124, 2.124, 3.048], [2.124, 6.372, 3.048], [-4.247, 10.62, 4.501], [-8.495, 10.62, 4.501], [0.0, 6.372, 4.501], [-4.247, 6.372, 4.501], [-8.495, 14.868, 4.501], [0.0, 2.124, 4.501], [-4.247, 12.744, 5.954], [-8.495, 12.744, 5.954], [0.0, 8.496, 5.954], [-4.247, 8.496, 5.954], [0.0, 0.0, 5.954], [0.0, 4.248, 5.954], [-6.371, 12.744, 7.501], [-10.618, 12.744, 7.501], [-2.124, 8.496, 7.501], [-6.371, 8.496, 7.501], [2.124, 4.248, 7.501], [-2.124, 4.248, 7.501], [-6.28, 10.601, 9.032], [-10.618, 10.618, 9.011], [-2.152, 6.366, 9.106], [-2.07, 10.617, 9.066], [2.039, 2.134, 9.037], [2.103, 6.402, 9.112], [-4.257, 6.407, 10.565], [-8.463, 10.464, 10.358], [-4.204, 10.349, 10.546], [-8.491, 14.728, 10.43], [-0.011, 2.451, 10.542], [-0.059, 6.503, 10.636], [0.034, 0.123, 11.326], [-4.207, 12.531, 11.755], [-4.34, 4.369, 12.277], [-4.105, 8.37, 12.405], [-8.276, 11.629, 12.616], [-0.051, 5.022, 12.733], [-8.68, 14.419, 12.887], [-6.121, 13.811, 13.275], [-6.577, 9.554, 13.223], [-10.84, 12.99, 13.285], [2.537, 3.587, 13.343], [-1.973, 10.575, 13.323], [-1.978, 2.995, 13.335], [-2.634, 6.205, 13.411], [-8.603, 8.994, 15.149], [-6.442, 11.142, 15.209], [-8.254, 16.572, 15.244], [-1.553, 5.044, 15.259], [-10.383, 14.501, 15.285], [-3.422, 10.489, 15.28], [-4.548, 5.65, 15.168], [-2.472, 7.82, 15.168], [0.559, 7.185, 15.252], [-9.548, 11.738, 15.236], [-0.68, 2.3, 15.306], [1.42, 4.465, 15.323], [-5.548, 8.368, 15.202], [-7.43, 13.817, 15.39], [-7.244, 7.882, 16.358], [-5.165, 10.004, 16.381], [-8.159, 10.61, 16.358], [-1.181, 6.692, 16.384], [-3.264, 4.55, 16.391], [-6.03, 12.739, 16.434], [-11.199, 11.22, 16.433], [-0.255, 3.924, 16.454], [-4.175, 7.275, 16.341], [0.662, 1.199, 16.46], [1.874, 6.088, 16.455], [-9.106, 13.336, 16.474], [-2.084, 9.43, 16.398], [2.765, 3.35, 16.484], [-4.713, 11.633, 17.546], [-6.842, 9.501, 17.527], [-9.853, 10.113, 17.562], [-0.758, 8.31, 17.541], [-7.747, 12.208, 17.594], [-2.874, 6.185, 17.533], [-3.813, 8.9, 17.539], [-5.903, 6.782, 17.534], [0.142, 5.581, 17.595], [-10.78, 12.833, 17.6], [3.189, 4.968, 17.618], [1.063, 2.833, 17.623], [-1.964, 3.447, 17.605], [-8.668, 14.976, 17.62], [-7.274, 13.911, 19.821], [-8.208, 16.654, 19.838], [-3.338, 10.584, 19.791], [-8.501, 9.059, 19.798], [-9.41, 11.788, 19.824], [-10.331, 14.522, 19.839], [1.505, 4.525, 19.835], [0.582, 7.26, 19.82], [-4.56, 5.738, 19.79], [-5.475, 8.461, 19.789], [-6.368, 11.178, 19.804], [-0.616, 2.4, 19.838], [-1.535, 5.137, 19.819], [-2.436, 7.864, 19.791], [-7.734, 12.235, 22.054], [-8.646, 14.968, 22.066], [-3.793, 8.902, 22.042], [-4.702, 11.631, 22.05], [-9.856, 10.112, 22.058], [-10.77, 12.845, 22.067], [1.06, 2.836, 22.068], [0.146, 5.569, 22.065], [-0.763, 8.3, 22.051], [-5.916, 6.778, 22.042], [-6.824, 9.505, 22.05], [3.185, 4.96, 22.068], [-1.976, 3.443, 22.061], [-2.886, 6.175, 22.05], [-6.025, 12.738, 23.214], [-11.184, 11.222, 23.221], [-2.087, 9.406, 23.208], [-7.24, 7.884, 23.207], [-8.148, 10.614, 23.214], [-9.061, 13.346, 23.22], [2.77, 3.336, 23.224], [1.855, 6.07, 23.222], [-3.302, 4.554, 23.214], [-4.209, 7.282, 23.209], [-5.116, 10.008, 23.208], [0.646, 1.212, 23.227], [-0.268, 3.946, 23.224], [-1.178, 6.678, 23.215], [-7.351, 13.846, 24.376], [-8.265, 16.581, 24.382], [-3.41, 10.512, 24.368], [-8.563, 8.992, 24.374], [-9.474, 11.723, 24.376], [-10.388, 14.458, 24.382], [1.442, 4.447, 24.383], [0.53, 7.18, 24.378], [-4.626, 5.661, 24.372], [-5.533, 8.386, 24.368], [-6.441, 11.116, 24.372], [-0.683, 2.323, 24.383], [-1.593, 5.055, 24.377], [-2.502, 7.785, 24.372], [-7.796, 12.163, 26.614], [-8.709, 14.897, 26.617], [-3.855, 8.825, 26.614], [-4.761, 11.556, 26.612], [-9.92, 10.039, 26.613], [-10.834, 12.773, 26.617], [0.993, 2.763, 26.621], [0.082, 5.494, 26.621], [-0.828, 8.223, 26.618], [-5.979, 6.702, 26.614], [-6.885, 9.43, 26.612], [3.117, 4.887, 26.622], [-2.041, 3.371, 26.622], [-2.949, 6.099, 26.618], [-7.352, 13.851, 28.851], [-8.266, 16.585, 28.856], [-3.406, 10.506, 28.855], [-8.563, 8.992, 28.849], [-9.476, 11.726, 28.85], [-10.389, 14.462, 28.854], [1.44, 4.448, 28.863], [0.531, 7.176, 28.866], [-4.623, 5.654, 28.862], [-5.531, 8.382, 28.855], [-6.441, 11.115, 28.848], [-0.684, 2.324, 28.863], [-1.593, 5.052, 28.866], [-2.501, 7.778, 28.862], [-6.024, 12.738, 30.005], [-11.184, 11.226, 30.01], [-2.083, 9.4, 30.021], [-7.239, 7.88, 30.01], [-8.149, 10.614, 30.009], [-9.06, 13.35, 30.01], [2.769, 3.34, 30.017], [1.856, 6.07, 30.026], [-3.299, 4.549, 30.029], [-4.208, 7.276, 30.023], [-5.115, 10.005, 30.012], [0.646, 1.216, 30.018], [-0.268, 3.946, 30.027], [-1.177, 6.673, 30.028], [-7.733, 12.238, 31.165], [-8.644, 14.974, 31.169], [-3.791, 8.898, 31.178], [-4.698, 11.626, 31.166], [-9.859, 10.113, 31.165], [-10.768, 12.85, 31.169], [1.061, 2.84, 31.178], [0.148, 5.567, 31.19], [-0.76, 8.295, 31.188], [-5.915, 6.774, 31.181], [-6.824, 9.504, 31.164], [3.186, 4.963, 31.178], [-1.975, 3.443, 31.191], [-2.885, 6.17, 31.19], [-7.293, 13.921, 33.388], [-8.206, 16.674, 33.409], [-3.346, 10.57, 33.421], [-8.495, 9.051, 33.393], [-9.411, 11.799, 33.39], [-10.328, 14.547, 33.404], [1.522, 4.529, 33.434], [0.587, 7.249, 33.447], [-4.563, 5.723, 33.44], [-5.459, 8.442, 33.423], [-6.379, 11.175, 33.393], [-0.607, 2.407, 33.436], [-1.526, 5.124, 33.444], [-2.44, 7.849, 33.442]]}}, {"contact_face": "(0001)", "contact_strains_percent": [-1.2, -4.9], "area_angstrom2": 108.3, "formula": "Al30As30In54N45P32Ti92", "electron_barrier_eV": -0.19, "hole_barrier_eV": 0.94, "interface_energy_J_per_m2": -0.71, "rough_electron_barriers_at_the_semiconductors_upper_and_lower_faces_from_the_field_in_its_middle_eV": [-0.27, -0.11], "k_mesh": [4, 2, 1], "largest_force_eV_per_angstrom": 0.191, "relaxation_settled": true, "thickest_mixed_layer_angstrom": 0.6, "contact_atoms": 167, "contact_atoms_over_3.6_angstrom_from_the_semiconductors": 114, "structure_from_the_learned_potential": {"lattice_angstrom": [[0.0, 8.496, 0.0], [-12.742, -4.248, 0.0], [-4.183, -3.398, 46.979]], "species": ["Ti", "Ti", "Ti", "Ti", "Ti", "Ti", "Ti", "Ti", "Ti", "Ti", "Ti", "Ti", "Ti", "Ti", "Ti", "N", "N", "N", "N", "N", "N", "N", "N", "N", "N", "N", "N", "N", "N", "N", "Ti", "Ti", "Ti", "Ti", "Ti", "Ti", "Ti", "Ti", "Ti", "Ti", "Ti", "Ti", "Ti", "Ti", "Ti", "P", "P", "P", "P", "P", "P", "P", "In", "Ti", "In", "In", "In", "In", "In", "As", "As", "As", "As", "As", "As", "In", "In", "In", "In", "In", "In", "P", "P", "P", "P", "P", "P", "In", "In", "In", "In", "In", "In", "As", "As", "As", "As", "As", "As", "In", "In", "In", "In", "In", "In", "P", "P", "P", "P", "P", "P", "In", "In", "In", "In", "In", "In", "As", "As", "As", "As", "As", "As", "In", "In", "In", "In", "In", "In", "P", "P", "P", "P", "P", "P", "In", "In", "In", "In", "In", "In", "As", "As", "As", "As", "As", "As", "In", "In", "In", "In", "In", "In", "P", "P", "P", "P", "P", "P", "In", "In", "In", "In", "In", "In", "Ti", "As", "As", "As", "As", "As", "As", "P", "Ti", "Ti", "Ti", "Ti", "Ti", "Ti", "Ti", "Ti", "Ti", "Ti", "Ti", "Ti", "Ti", "Ti", "Ti", "N", "N", "N", "N", "N", "N", "N", "N", "N", "N", "N", "N", "N", "N", "N", "Ti", "Ti", "Ti", "Ti", "Ti", "Ti", "Ti", "Ti", "Ti", "Ti", "Ti", "Ti", "Ti", "Ti", "Ti", "Al", "Al", "Al", "Al", "Al", "Al", "Al", "Al", "Al", "Al", "Al", "Al", "Al", "Al", "Al", "Ti", "Ti", "Ti", "Ti", "Ti", "Ti", "Ti", "Ti", "Ti", "Ti", "Ti", "Ti", "Ti", "Ti", "Ti", "N", "N", "N", "N", "N", "N", "N", "N", "N", "N", "N", "N", "N", "N", "N", "Ti", "Ti", "Ti", "Ti", "Ti", "Ti", "Ti", "Ti", "Ti", "Ti", "Ti", "Ti", "Ti", "Ti", "Ti", "Al", "Al", "Al", "Al", "Al", "Al", "Al", "Al", "Al", "Al", "Al", "Al", "Al", "Al", "Al"], "cartesian_positions_angstrom": [[-9.067, -0.097, -17.703], [-6.511, 1.342, -17.699], [-9.07, 2.744, -17.699], [-11.622, 4.15, -17.697], [-6.512, -1.523, -17.691], [-9.062, -2.927, -17.684], [-3.969, -0.088, -17.689], [-11.615, -1.502, -17.683], [-11.616, 1.313, -17.677], [-6.521, 4.167, -17.669], [-1.424, 1.324, -17.669], [-3.962, 2.757, -17.671], [-3.973, 5.566, -17.67], [-1.424, 6.98, -17.665], [-1.422, 4.155, -17.649], [-7.357, -0.094, -16.549], [-12.489, -2.928, -16.529], [-9.932, -1.502, -16.512], [-2.264, -0.086, -16.511], [-9.952, 4.153, -16.51], [-9.922, 1.314, -16.514], [-12.486, 2.732, -16.518], [-4.813, 1.353, -16.509], [-7.412, 2.756, -16.505], [-4.829, -1.502, -16.48], [-12.459, -0.09, -16.482], [-2.292, 5.572, -16.474], [-7.395, 5.574, -16.465], [-2.278, 2.732, -16.469], [-4.828, 4.159, -16.458], [-8.238, 1.31, -15.359], [-5.692, -0.066, -15.35], [-8.228, -1.486, -15.31], [-10.815, -2.916, -15.319], [-3.137, 7.015, -15.317], [-5.727, 2.761, -15.31], [-10.801, 2.71, -15.301], [-3.151, 1.309, -15.292], [-0.572, 2.753, -15.278], [-10.765, -0.094, -15.268], [-5.694, 5.592, -15.26], [-3.148, 4.143, -15.248], [-8.315, 4.159, -15.242], [-0.552, -0.103, -15.242], [-0.597, 5.555, -15.247], [-6.416, -1.335, -13.484], [-9.244, -2.611, -13.456], [-4.202, 2.494, -13.452], [-3.738, 5.69, -13.452], [-9.082, 2.396, -13.431], [-12.553, -2.765, -13.382], [-12.506, 2.551, -13.373], [-7.002, 4.362, -12.844], [-10.671, 4.116, -12.842], [-4.029, -0.117, -12.725], [-12.738, -0.109, -12.609], [-8.432, 0.01, -12.2], [-3.969, 4.118, -11.434], [-0.21, -0.079, -11.213], [-10.668, -0.057, -10.775], [-6.211, 0.161, -10.692], [-6.325, 4.322, -10.37], [-1.651, 4.179, -10.434], [-2.57, -0.047, -10.409], [-10.471, 4.206, -10.34], [-10.612, -2.04, -8.974], [-10.619, 1.963, -8.983], [-6.378, -1.89, -9.006], [-6.393, 2.071, -8.945], [-2.125, 6.304, -8.904], [-2.122, 2.095, -8.888], [-8.495, -2.124, -7.501], [-8.495, 2.124, -7.501], [-4.247, 6.372, -7.501], [-4.247, 2.124, -7.501], [0.0, 6.372, -7.501], [0.0, 2.124, -7.501], [-8.495, 0.0, -6.048], [-8.495, 4.248, -6.048], [-4.247, 0.0, -6.048], [-4.247, 4.248, -6.048], [0.0, 0.0, -6.048], [0.0, 4.248, -6.048], [-10.618, 0.0, -4.501], [-10.618, 4.248, -4.501], [-6.371, 0.0, -4.501], [-6.371, 4.248, -4.501], [-2.124, 0.0, -4.501], [-2.124, 4.248, -4.501], [-10.618, -2.124, -2.952], [-10.618, 2.124, -2.952], [-6.371, -2.124, -2.952], [-6.371, 2.124, -2.952], [-2.124, 6.372, -2.952], [-2.124, 2.124, -2.952], [-8.495, -2.124, -1.5], [-8.495, 2.124, -1.5], [-4.247, 6.372, -1.5], [-4.247, 2.124, -1.5], [0.0, 6.372, -1.5], [0.0, 2.124, -1.5], [-8.495, 0.0, -0.047], [-8.495, 4.248, -0.047], [-4.247, 0.0, -0.047], [-4.247, 4.248, -0.047], [0.0, 0.0, -0.047], [0.0, 4.248, -0.047], [-10.618, 0.0, 1.5], [-10.618, 4.248, 1.5], [-6.371, 0.0, 1.5], [-6.371, 4.248, 1.5], [-2.124, 0.0, 1.5], [-2.124, 4.248, 1.5], [-10.618, -2.124, 3.048], [-10.618, 2.124, 3.048], [-6.371, -2.124, 3.048], [-6.371, 2.124, 3.048], [-2.124, 6.372, 3.048], [-2.124, 2.124, 3.048], [-8.495, -2.124, 4.501], [-8.495, 2.124, 4.501], [-4.247, 6.372, 4.501], [-4.247, 2.124, 4.501], [0.0, 6.372, 4.501], [0.0, 2.124, 4.501], [-8.495, 0.0, 5.954], [-8.495, 4.248, 5.954], [-4.247, 0.0, 5.954], [-4.247, 4.248, 5.954], [0.0, 0.0, 5.954], [0.0, 4.248, 5.954], [-10.618, 0.0, 7.501], [-10.618, 4.248, 7.501], [-6.371, 0.0, 7.501], [-6.371, 4.248, 7.501], [-2.124, 0.0, 7.501], [-2.124, 4.248, 7.501], [-10.66, -2.121, 9.015], [-10.667, 2.129, 9.063], [-6.332, -2.103, 9.02], [-6.387, 2.109, 9.003], [-2.012, 6.386, 9.059], [-2.207, 2.102, 9.052], [-8.471, -2.166, 10.376], [-8.493, 2.136, 10.445], [-0.061, 2.186, 10.456], [-4.352, 1.775, 10.542], [-4.152, 6.496, 10.523], [0.011, 6.38, 10.695], [-4.276, 4.149, 11.239], [-8.5, -0.045, 11.768], [-0.07, 0.137, 11.976], [-8.44, 4.26, 11.887], [-0.086, 4.185, 12.1], [-3.948, 6.773, 13.088], [-4.644, 1.917, 13.136], [-6.225, 4.439, 13.362], [-10.584, 4.894, 13.413], [-2.442, 3.853, 13.425], [-10.539, -0.636, 13.423], [-2.306, 0.59, 13.44], [-6.441, -0.059, 13.441], [-9.826, 2.232, 13.698], [-5.665, 6.416, 15.354], [-0.484, 3.615, 15.37], [-0.486, 0.748, 15.411], [-8.129, 4.983, 15.401], [-8.123, -0.667, 15.426], [-3.034, 2.193, 15.448], [-8.132, 2.161, 15.464], [-0.528, 6.427, 15.484], [-3.085, 5.057, 15.52], [-10.696, -2.088, 15.524], [-3.078, -0.643, 15.547], [-10.701, 0.788, 15.54], [-5.558, 3.545, 15.572], [-10.704, 3.56, 15.579], [-5.556, 0.787, 15.61], [-1.342, 2.183, 16.632], [-9.006, -2.086, 16.643], [-1.371, 5.013, 16.653], [-9.004, 0.755, 16.665], [-6.466, 5.0, 16.668], [-1.368, 7.849, 16.674], [-9.001, 3.582, 16.673], [-6.469, -0.666, 16.691], [-11.558, -0.66, 16.687], [-3.89, 3.599, 16.713], [-11.558, -3.489, 16.715], [-3.95, 6.439, 16.724], [-11.581, 2.171, 16.723], [-6.444, 2.17, 16.736], [-3.887, 0.777, 16.749], [-7.335, -2.084, 17.838], [-12.427, -2.068, 17.847], [-2.203, 3.592, 17.853], [-12.436, 0.75, 17.861], [-7.331, 3.59, 17.866], [-9.859, -0.664, 17.862], [-2.199, 0.774, 17.873], [-4.787, 5.018, 17.874], [-7.334, 0.752, 17.875], [-12.435, 3.594, 17.876], [-9.855, 5.006, 17.873], [-2.219, 6.426, 17.879], [-4.787, -0.663, 17.894], [-9.86, 2.167, 17.89], [-4.75, 2.185, 17.926], [-3.083, -0.649, 20.131], [-3.071, 2.184, 20.136], [-5.641, 0.762, 20.142], [-8.184, -0.659, 20.127], [-10.73, -2.069, 20.124], [-0.534, 0.77, 20.132], [-3.086, 5.009, 20.127], [-5.641, 3.602, 20.14], [-8.182, 2.178, 20.134], [-10.733, 0.757, 20.127], [-0.537, 3.593, 20.128], [-5.645, 6.425, 20.13], [-8.182, 5.011, 20.129], [-10.731, 3.595, 20.131], [-0.541, 6.426, 20.132], [-4.776, -0.656, 22.393], [-4.775, 2.178, 22.391], [-7.326, 0.76, 22.394], [-9.873, -0.656, 22.392], [-12.419, -2.071, 22.395], [-2.226, 0.761, 22.394], [-4.776, 5.01, 22.394], [-7.325, 3.593, 22.395], [-9.873, 2.176, 22.39], [-12.421, 0.76, 22.393], [-2.226, 3.594, 22.395], [-7.326, -2.072, 22.396], [-9.872, 5.009, 22.392], [-12.42, 3.593, 22.393], [-2.228, 6.424, 22.392], [-3.916, 0.762, 23.584], [-3.916, 3.594, 23.586], [-6.464, 2.178, 23.585], [-9.013, 0.762, 23.585], [-11.56, -0.654, 23.586], [-1.367, 2.178, 23.586], [-3.916, 6.426, 23.586], [-6.464, 5.01, 23.587], [-9.012, 3.594, 23.586], [-11.561, 2.178, 23.585], [-1.368, 5.011, 23.586], [-6.464, -0.654, 23.586], [-9.012, -2.07, 23.587], [-11.56, -3.486, 23.586], [-1.368, 7.841, 23.586], [-3.057, -0.655, 24.78], [-3.057, 2.177, 24.78], [-5.604, 0.762, 24.781], [-8.152, -0.653, 24.782], [-10.699, -2.069, 24.781], [-0.507, 0.761, 24.781], [-3.057, 5.01, 24.782], [-5.605, 3.593, 24.782], [-8.152, 2.177, 24.781], [-10.7, 0.762, 24.779], [-0.507, 3.594, 24.782], [-5.604, 6.426, 24.783], [-8.152, 5.01, 24.783], [-10.699, 3.593, 24.78], [-0.507, 6.425, 24.78], [-4.744, -0.653, 27.042], [-4.744, 2.174, 27.043], [-7.283, 0.764, 27.044], [-9.835, -0.645, 27.038], [-12.386, -2.069, 27.03], [-2.196, 0.761, 27.033], [-4.746, 5.008, 27.04], [-7.29, 3.592, 27.04], [-9.835, 2.174, 27.036], [-12.383, 0.765, 27.037], [-2.198, 3.592, 27.033], [-7.289, -2.066, 27.04], [-9.836, 5.009, 27.034], [-12.385, 3.589, 27.032], [-2.195, 6.424, 27.036]]}, "structure_relaxed_in_r2scan": {"lattice_angstrom": [[0.0, 8.496, 0.0], [-12.742, -4.248, 0.0], [-4.244, -3.381, 47.018]], "species": ["Ti", "Ti", "Ti", "Ti", "Ti", "Ti", "Ti", "Ti", "Ti", "Ti", "Ti", "Ti", "Ti", "Ti", "Ti", "N", "N", "N", "N", "N", "N", "N", "N", "N", "N", "N", "N", "N", "N", "N", "Ti", "Ti", "Ti", "Ti", "Ti", "Ti", "Ti", "Ti", "Ti", "Ti", "Ti", "Ti", "Ti", "Ti", "Ti", "P", "P", "P", "P", "P", "P", "P", "In", "Ti", "In", "In", "In", "In", "In", "As", "As", "As", "As", "As", "As", "In", "In", "In", "In", "In", "In", "P", "P", "P", "P", "P", "P", "In", "In", "In", "In", "In", "In", "As", "As", "As", "As", "As", "As", "In", "In", "In", "In", "In", "In", "P", "P", "P", "P", "P", "P", "In", "In", "In", "In", "In", "In", "As", "As", "As", "As", "As", "As", "In", "In", "In", "In", "In", "In", "P", "P", "P", "P", "P", "P", "In", "In", "In", "In", "In", "In", "As", "As", "As", "As", "As", "As", "In", "In", "In", "In", "In", "In", "P", "P", "P", "P", "P", "P", "In", "In", "In", "In", "In", "In", "Ti", "As", "As", "As", "As", "As", "As", "P", "Ti", "Ti", "Ti", "Ti", "Ti", "Ti", "Ti", "Ti", "Ti", "Ti", "Ti", "Ti", "Ti", "Ti", "Ti", "N", "N", "N", "N", "N", "N", "N", "N", "N", "N", "N", "N", "N", "N", "N", "Ti", "Ti", "Ti", "Ti", "Ti", "Ti", "Ti", "Ti", "Ti", "Ti", "Ti", "Ti", "Ti", "Ti", "Ti", "Al", "Al", "Al", "Al", "Al", "Al", "Al", "Al", "Al", "Al", "Al", "Al", "Al", "Al", "Al", "Ti", "Ti", "Ti", "Ti", "Ti", "Ti", "Ti", "Ti", "Ti", "Ti", "Ti", "Ti", "Ti", "Ti", "Ti", "N", "N", "N", "N", "N", "N", "N", "N", "N", "N", "N", "N", "N", "N", "N", "Ti", "Ti", "Ti", "Ti", "Ti", "Ti", "Ti", "Ti", "Ti", "Ti", "Ti", "Ti", "Ti", "Ti", "Ti", "Al", "Al", "Al", "Al", "Al", "Al", "Al", "Al", "Al", "Al", "Al", "Al", "Al", "Al", "Al"], "cartesian_positions_angstrom": [[-9.057, -0.09, -17.72], [-6.502, 1.351, -17.713], [-9.066, 2.75, -17.715], [-11.626, 4.159, -17.722], [-6.506, -1.512, -17.71], [-9.059, -2.912, -17.701], [-3.967, -0.077, -17.705], [-11.613, -1.503, -17.719], [-11.615, 1.33, -17.712], [-6.524, 4.172, -17.692], [-1.425, 1.33, -17.684], [-3.959, 2.756, -17.69], [-3.966, 5.577, -17.697], [-1.429, 6.987, -17.687], [-1.421, 4.163, -17.66], [-7.346, -0.087, -16.552], [-12.484, -2.917, -16.541], [-9.925, -1.488, -16.531], [-2.26, -0.081, -16.506], [-9.947, 4.163, -16.541], [-9.913, 1.318, -16.534], [-12.482, 2.737, -16.536], [-4.806, 1.355, -16.513], [-7.406, 2.756, -16.514], [-4.815, -1.493, -16.495], [-12.445, -0.085, -16.522], [-2.274, 5.582, -16.477], [-7.388, 5.584, -16.487], [-2.267, 2.729, -16.468], [-4.812, 4.155, -16.478], [-8.231, 1.313, -15.364], [-5.698, -0.069, -15.341], [-8.218, -1.476, -15.313], [-10.799, -2.9, -15.34], [-3.116, 7.011, -15.322], [-5.711, 2.75, -15.327], [-10.79, 2.72, -15.325], [-3.155, 1.316, -15.295], [-0.542, 2.765, -15.288], [-10.766, -0.09, -15.312], [-5.685, 5.592, -15.299], [-3.136, 4.157, -15.28], [-8.312, 4.161, -15.285], [-0.551, -0.097, -15.279], [-0.556, 5.551, -15.262], [-6.358, -1.385, -13.482], [-9.238, -2.571, -13.466], [-4.167, 2.533, -13.453], [-3.738, 5.662, -13.451], [-9.102, 2.43, -13.462], [-12.555, -2.769, -13.407], [-12.504, 2.57, -13.402], [-6.939, 4.301, -12.871], [-10.646, 4.153, -12.854], [-3.838, -0.12, -12.812], [-12.812, -0.102, -12.657], [-8.404, 0.043, -12.336], [-3.976, 4.129, -11.404], [-0.169, -0.08, -11.222], [-10.659, -0.047, -10.819], [-6.189, 0.122, -10.744], [-6.352, 4.3, -10.355], [-1.644, 4.182, -10.407], [-2.545, -0.057, -10.415], [-10.431, 4.2, -10.328], [-10.612, -2.024, -9.011], [-10.616, 1.948, -9.005], [-6.383, -1.885, -9.029], [-6.389, 2.016, -8.971], [-2.126, 6.299, -8.897], [-2.125, 2.092, -8.89], [-8.495, -2.124, -7.501], [-8.495, 2.124, -7.501], [-4.247, 6.372, -7.501], [-4.247, 2.124, -7.501], [0.0, 6.372, -7.501], [0.0, 2.124, -7.501], [-8.495, 0.0, -6.048], [-8.495, 4.248, -6.048], [-4.247, 0.0, -6.048], [-4.247, 4.248, -6.048], [0.0, 0.0, -6.048], [0.0, 4.248, -6.048], [-10.618, 0.0, -4.501], [-10.618, 4.248, -4.501], [-6.371, 0.0, -4.501], [-6.371, 4.248, -4.501], [-2.124, 0.0, -4.501], [-2.124, 4.248, -4.501], [-10.618, -2.124, -2.952], [-10.618, 2.124, -2.952], [-6.371, -2.124, -2.952], [-6.371, 2.124, -2.952], [-2.124, 6.372, -2.952], [-2.124, 2.124, -2.952], [-8.495, -2.124, -1.5], [-8.495, 2.124, -1.5], [-4.247, 6.372, -1.5], [-4.247, 2.124, -1.5], [0.0, 6.372, -1.5], [0.0, 2.124, -1.5], [-8.495, 0.0, -0.047], [-8.495, 4.248, -0.047], [-4.247, 0.0, -0.047], [-4.247, 4.248, -0.047], [0.0, 0.0, -0.047], [0.0, 4.248, -0.047], [-10.618, 0.0, 1.5], [-10.618, 4.248, 1.5], [-6.371, 0.0, 1.5], [-6.371, 4.248, 1.5], [-2.124, 0.0, 1.5], [-2.124, 4.248, 1.5], [-10.618, -2.124, 3.048], [-10.618, 2.124, 3.048], [-6.371, -2.124, 3.048], [-6.371, 2.124, 3.048], [-2.124, 6.372, 3.048], [-2.124, 2.124, 3.048], [-8.495, -2.124, 4.501], [-8.495, 2.124, 4.501], [-4.247, 6.372, 4.501], [-4.247, 2.124, 4.501], [0.0, 6.372, 4.501], [0.0, 2.124, 4.501], [-8.495, 0.0, 5.954], [-8.495, 4.248, 5.954], [-4.247, 0.0, 5.954], [-4.247, 4.248, 5.954], [0.0, 0.0, 5.954], [0.0, 4.248, 5.954], [-10.618, 0.0, 7.501], [-10.618, 4.248, 7.501], [-6.371, 0.0, 7.501], [-6.371, 4.248, 7.501], [-2.124, 0.0, 7.501], [-2.124, 4.248, 7.501], [-10.702, -2.138, 9.059], [-10.67, 2.131, 9.082], [-6.261, -2.102, 8.998], [-6.294, 2.11, 9.013], [-1.928, 6.395, 9.08], [-2.066, 2.072, 9.129], [-8.421, -2.137, 10.298], [-8.451, 2.14, 10.397], [0.034, 1.808, 10.648], [-4.267, 1.766, 10.539], [-4.101, 6.517, 10.485], [0.07, 6.322, 10.767], [-4.148, 4.159, 11.226], [-8.426, -0.039, 11.723], [0.203, -0.278, 12.686], [-8.224, 4.278, 11.773], [-0.049, 4.0, 11.947], [-3.942, 6.905, 13.048], [-4.615, 2.094, 13.168], [-6.099, 4.488, 13.336], [-10.056, 5.223, 13.423], [-2.325, 3.925, 13.439], [-10.479, -0.579, 13.344], [-2.359, 0.744, 13.452], [-6.451, 0.063, 13.411], [-9.945, 2.171, 13.626], [-5.72, 6.468, 15.363], [-0.573, 3.643, 15.44], [-0.624, 0.79, 15.448], [-8.191, 5.04, 15.41], [-8.183, -0.622, 15.388], [-3.124, 2.237, 15.467], [-8.198, 2.211, 15.419], [-0.614, 6.456, 15.44], [-3.162, 5.085, 15.48], [-10.795, -2.03, 15.502], [-3.161, -0.598, 15.53], [-10.798, 0.815, 15.488], [-5.661, 3.594, 15.576], [-10.818, 3.627, 15.427], [-5.644, 0.823, 15.583], [-1.426, 2.226, 16.655], [-9.084, -2.039, 16.613], [-1.453, 5.047, 16.64], [-9.077, 0.798, 16.607], [-6.533, 5.052, 16.665], [-1.448, 7.88, 16.653], [-9.088, 3.63, 16.596], [-6.546, -0.626, 16.665], [-11.643, -0.614, 16.667], [-3.974, 3.649, 16.7], [-11.646, -3.448, 16.648], [-4.029, 6.472, 16.686], [-11.668, 2.224, 16.644], [-6.536, 2.208, 16.718], [-3.965, 0.809, 16.732], [-7.402, -2.038, 17.834], [-12.484, -2.034, 17.84], [-2.285, 3.638, 17.86], [-12.498, 0.803, 17.843], [-7.413, 3.632, 17.857], [-9.924, -0.614, 17.834], [-2.28, 0.803, 17.879], [-4.857, 5.065, 17.873], [-7.415, 0.794, 17.859], [-12.49, 3.634, 17.84], [-9.933, 5.037, 17.816], [-2.297, 6.463, 17.866], [-4.863, -0.63, 17.884], [-9.94, 2.218, 17.819], [-4.831, 2.223, 17.905], [-3.177, -0.625, 20.13], [-3.161, 2.212, 20.138], [-5.731, 0.796, 20.134], [-8.268, -0.63, 20.12], [-10.81, -2.042, 20.109], [-0.61, 0.796, 20.126], [-3.177, 5.044, 20.129], [-5.734, 3.633, 20.133], [-8.281, 2.207, 20.123], [-10.812, 0.796, 20.11], [-0.618, 3.622, 20.121], [-5.735, 6.457, 20.129], [-8.273, 5.046, 20.117], [-10.816, 3.623, 20.11], [-0.622, 6.46, 20.121], [-4.832, -0.626, 22.388], [-4.832, 2.206, 22.391], [-7.381, 0.789, 22.392], [-9.929, -0.627, 22.385], [-12.472, -2.043, 22.384], [-2.28, 0.788, 22.39], [-4.833, 5.036, 22.39], [-7.38, 3.62, 22.392], [-9.93, 2.204, 22.393], [-12.475, 0.788, 22.386], [-2.281, 3.622, 22.393], [-7.381, -2.044, 22.392], [-9.929, 5.036, 22.385], [-12.476, 3.621, 22.387], [-2.282, 6.454, 22.394], [-3.972, 0.788, 23.586], [-3.974, 3.62, 23.587], [-6.523, 2.204, 23.589], [-9.07, 0.788, 23.587], [-11.618, -0.628, 23.584], [-1.423, 2.204, 23.584], [-3.974, 6.452, 23.586], [-6.523, 5.036, 23.589], [-9.07, 3.62, 23.586], [-11.62, 2.204, 23.584], [-1.425, 5.036, 23.587], [-6.523, -0.628, 23.587], [-9.071, -2.044, 23.584], [-11.617, -3.46, 23.585], [-1.425, 7.868, 23.589], [-3.119, -0.629, 24.786], [-3.116, 2.203, 24.782], [-5.664, 0.787, 24.784], [-8.211, -0.63, 24.784], [-10.761, -2.045, 24.782], [-0.566, 0.787, 24.78], [-3.12, 5.034, 24.785], [-5.665, 3.618, 24.787], [-8.212, 2.204, 24.786], [-10.762, 0.787, 24.779], [-0.566, 3.619, 24.78], [-5.664, 6.452, 24.785], [-8.213, 5.036, 24.782], [-10.76, 3.62, 24.781], [-0.567, 6.45, 24.78], [-4.787, -0.632, 27.056], [-4.782, 2.196, 27.054], [-7.319, 0.788, 27.055], [-9.869, -0.624, 27.049], [-12.418, -2.046, 27.043], [-2.228, 0.781, 27.042], [-4.789, 5.032, 27.052], [-7.328, 3.616, 27.053], [-9.872, 2.196, 27.051], [-12.413, 0.786, 27.048], [-2.235, 3.613, 27.039], [-7.328, -2.046, 27.052], [-9.876, 5.034, 27.047], [-12.419, 3.615, 27.044], [-2.228, 6.446, 27.043]]}}], "notes_on_the_results": {"notes": ["in cells 1, 2 and 3 the two interfaces together are rich in the semiconductor's anions, as the search could choose among a face's endings and add atoms; a real contact with fewer to draw on could have another barrier", "at electron barriers under 0.10 eV the Fermi level is inside r²SCAN's own conduction band, whose electrons may hold the barrier up", "a negative interface energy may mean that the two crystals gain by reacting, or may come from where a free chemical potential was put in its range. The barrier is that of the arrangements found, and another search could give a different one", "the search could add or remove atoms at the chemical potentials given, as if from a reservoir, and the interface energy includes what that gained; had the two crystals been their only source, with pure elements left over or the alloy's proportions shifted, the same cells would give 1.58 J/m², or less if those elements reacted in turn", "along (001) this ordered alloy is a stack of pure planes, and the search tried only three of each face's four endings, so which parent compound's layer meets the contact, and a surplus of up to a plane, may come from that limit or from only a slight preference"]}, "run_times": ["structure search with the learned potential PET-MAD, 3 runs (279 to 328 atoms): 1,407 to 1,889 s each on 16 vCPUs (AMD EPYC).", "r²SCAN relaxation in our DFT code, 3 runs (279 to 328 atoms): 280 to 2,056 s each on 60 vCPUs (AMD EPYC, Intel Xeon).", "r²SCAN single point in our DFT code (279 atoms): 1,258 s on 60 vCPUs (Intel Xeon).", "r²SCAN single point in our DFT code, 2 runs (283 to 328 atoms): 379 to 656 s each on 60 vCPUs (AMD EPYC, Intel Xeon)."]}